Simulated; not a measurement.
{"formula": "KCuRuF6", "space_group": "C2", "property": "a calculation that gave no result", "of": {"calculation": "magnetocrystalline anisotropy", "settings": {"functional": "r2SCAN", "self-consistent": false}}, "method": {"name": "magnetocrystalline anisotropy, for the crystal as relaxed in r²SCAN", "program": "dft"}, "notes": ["The remaining notes are on the crystal's structure and ground state.", "r²SCAN can choose the wrong magnetic order, or give one to a crystal that really has none."], "caution": "The crystal's structure or ground state is in some doubt; see the notes after the results.", "structure": {"cell": {"a": 5.593, "b": 8.99, "c": 5.693, "beta": 92.37}, "sites": [["K", "2a", 0, 0, 0], ["Cu", "2b", 0, 0.6849, 0.5], ["Ru", "2b", 0, 0.3458, 0.5], ["F", "4c", 0.1344, 0.5169, 0.6899], ["F", "4c", 0.1537, 0.2016, 0.7088], ["F", "4c", 0.1891, 0.8354, 0.6684]], "relaxed_in": "r²SCAN", "starting_structure": "a calculated one from the Alexandria database"}, "ground_state": {"method": "r²SCAN", "program": "dft", "energy_above_hull_meV_per_atom": 52, "magnetic_order": "ferromagnetic", "kind_of_order_is_decided_in_this_method": false}, "notes_on_the_results": {"notes": ["The anisotropy is not settled, since second variation couldn't be solved, and self-consistent runs alone aren't made for an order of so low a symmetry. The finest k-mesh has 125 points, with a smearing of 0.05 eV.", "The remaining notes are on the crystal's structure and ground state.", "The crystal's relaxation began in space group P312 with 9 atoms in the primitive cell, and didn't keep that symmetry.", "The magnetic order is undecided, since the lowest states are too close to rank with confidence.", "Without a U, the gap in r²SCAN of a compound with moments on an open d shell can be several times too narrow.", "The ground state leaves out spin–orbit coupling, which is strong on Ru, and can change or remove the moments, and with them the order and any gap."]}, "run_times": {"this_calculation": ["r²SCAN single point with force-theorem magnetic anisotropy, stopped by an error (9 atoms, 5×5×5 k-mesh, spin-polarised): 47 s on 16 vCPUs (Intel Xeon).", "r²SCAN single point (9 atoms, 5×5×5 k-mesh, spin-polarised): 97 s on 4 vCPUs (Intel Xeon).", "pymatgen, Ewald sums of magnetic dipoles: 1 s on 4 vCPUs (Intel Xeon).", "Together these used 19 vCPU-minutes."]}}